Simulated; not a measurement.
{"formula": "BaCu6Ge2S8", "space_group": "Pbcm", "property": "point defect", "of": {"defect": "Cu on Ba's site"}, "method": {"name": "DD-RSH-CAM supercell at one k-point, with the atoms held where r²SCAN left them after a search in PBEsol, and corrected for its size", "program": "VASP 6.6.1, with our DFT code for the band gap and the permittivities, and pydefect 0.10.1 for the correction"}, "notes": ["Charges from +1 to −3 were calculated, in a supercell of 136 atoms whose images lie 12.2 Å apart. There, at one mean-value k-point, away from Γ, VASP relaxed 16 defect structures with PBEsol, and then, with r²SCAN, the best at each charge that the defect held. A relaxation stops, often at its first step in the second functional, once it is predicted to gain under 4 meV more in the first or 8 meV in the second, and that gain is counted. One that runs out of steps may have up to 50 meV left. The size correction (after Kumagai and Oba) uses a static permittivity of 11.2 to 12.6 by axis.", "Only the nearest neighbours are listed, so longer bonds may be left out.", "The remaining notes are on the crystal's structure and ground state.", "r²SCAN puts Cu's and Ag's filled d levels too high, so such a compound's gap is typically 0.6 to 1.1 eV too narrow, and can close."], "caution": "Some of these results are doubtful; see the notes after them.", "structure": {"cell": {"a": 6.109, "b": 11.979, "c": 17.485}, "sites": [["Ba", "4d", 0.0693, 0.2281, 0.25], ["Cu", "8e", 0.0517, 0.0042, 0.6285], ["Cu", "8e", 0.4424, 0.5926, 0.5469], ["Cu", "8e", 0.4924, 0.2059, 0.1247], ["Ge", "4c", 0.0082, 0.25, 0], ["Ge", "4d", 0.4566, 0.9573, 0.25], ["S", "4d", 0.1903, 0.4962, 0.25], ["S", "4d", 0.4219, 0.7716, 0.25], ["S", "8e", 0.2251, 0.63, 0.0556], ["S", "8e", 0.2285, 0.1656, 0.584], ["S", "8e", 0.3128, 0.0269, 0.1404]], "relaxed_in": "r²SCAN", "starting_structure": "a calculated one from the Materials Project"}, "values": {"host_band_gap_eV": 2.58, "stable_charges": [0, -1, -3], "transition_levels": [{"charges": "0/-1", "above_valence_band_eV": 0.69, "below_conduction_band_eV": 1.9}, {"charges": "-1/-3", "above_valence_band_eV": 2.36, "below_conduction_band_eV": 0.22}]}, "ground_state": {"method": "r²SCAN", "program": "our DFT code", "energy_above_hull_meV_per_atom": 24, "magnetic_order": "none"}, "notes_on_the_results": {"notes": ["VASP then ran DD-RSH-CAM on four of the defect's structures and on the perfect cell, with the atoms held. Those are the states that were stable in r²SCAN or might become so, with any other spin that lay lowest in PBEsol but that neither of the two could hold, and the hybrid hasn't tested any other charge. The valence-band top is the perfect cell's highest level, moved by r²SCAN's step from its k-point to the true top, and the gap of 2.6 eV is DD-RSH-CAM's by our DFT code. DD-RSH-CAM's share of exact exchange falls from 100% at short range to 12% at long range, which is the inverse of the crystal's electronic permittivity, and is half way between at 0.4 Å. In our tests DD-RSH-CAM gives Cu₂O its measured gap, but makes those of CuCl, CuBr and CuI 0.5 to 0.8 eV too wide.", "As the Fermi level rises through the gap, the defect's charge goes from 0 to −1, then −3. (0/−1) lies 0.69 eV above the valence-band top and 1.90 eV below the conduction-band bottom. (−1/−3) lies 2.36 eV above the valence-band top and 0.22 eV below the conduction-band bottom. It takes more than one electron at once (negative U), and there the charge −2 lies 0.64 eV higher. No positive state was found to be stable in the gap.", "Counting from the valence-band top, the study from r²SCAN's energies, in HSE06's gap of 2.1 eV, has (0/−1) shallow, about 0.09 eV from the valence-band top by a hydrogen-like model; (−1/−3) at 1.95 eV. That puts (−1/−3) 0.14 eV below HSE06's conduction-band bottom.", "At a charge of −1, it has 3 S at 2.22 to 3.06 Å and 1 Cu at 2.65 Å, where Ba had 8 S at 3.05 to 3.42 Å and 4 Cu at 3.40 to 3.58 Å (of which 4 Cu are now 3.88 to 4.77 Å away and 5 S are now 3.55 to 4.90 Å away), and lies 1.5 Å off the site. At a charge of 0, with one unpaired electron and 85% of the atoms' spin on one Cu, it has 3 S at 2.20 to 3.12 Å and 1 Cu at 2.61 Å, where Ba had 8 S at 3.05 to 3.42 Å and 4 Cu at 3.40 to 3.58 Å (of which 4 Cu are now 4.01 to 4.83 Å away and 5 S are now 3.57 to 4.98 Å away), and lies 1.6 Å off the site. At a charge of −3, it has 3 S at 2.27 to 2.37 Å and 1 Cu at 2.57 Å, where Ba had 8 S at 3.05 to 3.42 Å and 4 Cu at 3.40 to 3.58 Å (of which 4 Cu are now 3.60 to 4.82 Å away and 5 S are now 3.83 to 4.95 Å away), and lies 1.5 Å off the site, and one S atom has moved 0.9 Å towards the defect's site.", "At a charge of −1, DD-RSH-CAM leaves a force of 0.7 eV/Å, net of any in the perfect cell, on an atom, so that state might gain up to some tenths of an eV by relaxing.", "Where Cu has a partly filled d or f shell, its levels are less sure, since its structures and spins come from semilocal functionals, and a hybrid too can misplace such a shell. That near the conduction-band bottom, and at so high a charge, (−1/−3) may not lie in the gap at all, given the error of the correction for the cell's size."], "on_the_method": {"known_error": "This sort of defect wasn't checked systematically, but donors' levels deeper than 0.1 eV were 0.4 eV from measured ones on average, and anion vacancies' 0.2 eV."}}, "run_times": {"this_property": ["Our DFT code, r²SCAN DFPT permittivity and Born charges with their ground state (68 atoms, 24 k-points, further k-points of its own for the field's response): 7.8 min on 16 vCPUs (AMD EPYC).", "Our DFT code, RPA@r²SCAN dielectric matrix at one q-point with its ground state (68 atoms, 2 k-points, 5,337 empty bands, 100 eV screening cutoff): 55 min on 16 vCPUs (AMD EPYC).", "Our DFT code, DD-RSH-CAM single point (68 atoms, 4 k-points): 11 min on 32 vCPUs (AMD EPYC).", "Our DFT code, DD-RSH-CAM's screened stand-in single point with band energies (68 atoms, 4 k-points, bands at 3 k-points): 15 min on 32 vCPUs (AMD EPYC).", "Our DFT code, r²SCAN single point (68 atoms, 8 k-points): 21 s on 16 vCPUs (AMD EPYC).", "Our DFT code, HSE06 single point with band energies (68 atoms, 4 k-points, bands at 3 k-points): 11 min on 32 vCPUs (AMD EPYC).", "Our DFT code, r²SCAN single point with band energies (68 atoms, 20 k-points, bands at 4 k-points): 33 s on 16 vCPUs (AMD EPYC).", "Our DFT code, r²SCAN DFPT Γ-point phonons, permittivity and Born charges with their ground state (68 atoms, 24 k-points, further k-points of its own for the field's response): 22 min on 16 vCPUs (AMD EPYC).", "pydefect, finite-size charge corrections, 27 runs: 2 to 8 s each on 4 vCPUs, summing to 83 s.", "Its runs, timed or not, include those on the perfect crystal, and the semilocal search for the defect's structures."]}}